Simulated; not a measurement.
{"material": "amorphous Ge₄₄As₂₀Te₃₆", "nominal_atomic_percent": {"As": 20.0, "Ge": 44.0, "Te": 36.0}, "how_its_cells_were_made": "A learned potential (a NEP) cooled 6 melts of about 100 atoms (starting temperature 1200 K) at 0.7 K/ps, under 0.3 GPa, and another, PET-MAD, annealed them. VASP, in r²SCAN+rVV10 without spin, then relaxed each glass's atoms and volume at 0 K. The melts were cooled under a load, which was chosen to bring six trial glasses near their measured densities. So fast a quench leaves more disorder than a real glass has, and the composition may really crystallise or unmix.", "cell": "Number 2 of 6. One cell's values scatter about the glass's.", "atoms_in_the_cell": {"As": 20, "Ge": 44, "Te": 36}, "structure": {"method": "A learned potential's quench, last relaxed in r²SCAN+rVV10 by our DFT code.", "cubic_cell_side_angstrom": 14.127, "positions_angstrom": {"As": [[0.56, 6.57, 8.22], [2.09, 6.54, 6.25], [6.75, 1.98, 4.45], [12.35, 4.48, 1.31], [5.31, 2.5, 8.78], [1.52, 4.19, 11.54], [5.22, 4.51, 7.36], [0.19, 5.97, 1.07], [2.09, 4.51, 0.46], [7.53, 0.85, 12.55], [5.57, 13.2, 6.74], [8.66, 2.54, 11.1], [12.31, 11.66, 13.87], [13.33, 5.05, 11.33], [6.98, 5.99, 9.49], [8.81, 0.93, 5.26], [4.67, 0.96, 5.41], [11.14, 7.74, 13.34], [9.5, 4.08, 12.91], [9.02, 1.14, 7.69]], "Ge": [[6.72, 0.55, 8.34], [8.77, 10.07, 11.13], [2.97, 8.0, 13.33], [5.16, 7.77, 2.87], [8.36, 7.78, 6.84], [10.84, 6.54, 1.38], [3.35, 5.9, 11.85], [9.5, 8.74, 8.92], [7.58, 12.9, 5.38], [11.65, 0.39, 2.62], [3.17, 4.02, 2.7], [8.53, 5.29, 6.03], [5.28, 5.28, 3.18], [4.04, 10.72, 1.28], [1.6, 4.12, 8.97], [2.88, 4.18, 6.75], [1.75, 1.99, 0.03], [0.09, 10.61, 1.1], [13.4, 6.79, 13.05], [7.47, 11.35, 3.37], [9.82, 6.27, 11.86], [11.19, 11.11, 5.69], [13.1, 7.95, 6.78], [11.52, 7.22, 4.96], [6.56, 13.65, 10.6], [1.59, 13.59, 2.69], [11.57, 13.96, 0.16], [8.61, 6.62, 2.7], [6.4, 4.3, 5.2], [1.69, 3.02, 4.68], [10.42, 10.37, 0.95], [12.11, 0.53, 9.34], [0.46, 11.94, 7.85], [2.91, 1.61, 9.43], [6.56, 3.81, 10.58], [2.65, 11.42, 11.31], [12.36, 11.08, 11.38], [9.48, 13.53, 12.95], [11.98, 3.76, 13.06], [4.03, 13.62, 3.5], [0.17, 1.48, 6.34], [7.32, 1.86, 1.89], [1.88, 8.1, 9.72], [5.75, 9.62, 4.45]], "Te": [[10.6, 4.81, 4.48], [9.51, 8.92, 4.76], [3.53, 11.06, 4.43], [2.19, 14.08, 7.32], [4.97, 4.01, 12.64], [12.51, 8.16, 2.71], [4.12, 1.83, 1.54], [7.0, 8.33, 1.13], [4.43, 7.04, 9.74], [9.15, 3.75, 8.08], [4.63, 9.94, 12.6], [7.45, 7.37, 11.75], [14.12, 13.02, 10.38], [12.18, 13.94, 6.58], [11.87, 9.83, 8.14], [10.23, 12.65, 10.58], [2.03, 12.44, 0.32], [3.98, 13.93, 11.28], [10.03, 12.28, 2.93], [0.64, 8.92, 12.22], [2.7, 10.46, 8.7], [8.21, 11.39, 13.76], [13.91, 11.93, 3.51], [2.66, 8.11, 1.88], [10.93, 6.58, 9.55], [5.95, 12.95, 1.75], [10.0, 2.38, 1.93], [12.81, 1.38, 12.5], [6.57, 11.12, 9.96], [9.03, 11.76, 7.21], [0.23, 1.73, 2.33], [0.35, 5.33, 4.65], [7.19, 4.6, 1.46], [5.85, 8.58, 6.86], [13.42, 3.0, 8.38], [0.51, 9.4, 5.4]]}}, "density": {"method": "The volume that VASP's r²SCAN+rVV10 gave after the learned potential's quench.", "known_error": "It was about 4% under the measured density in 32 chalcogenide glasses and films.", "g_per_cm3": 5.47}, "thermal_conductivity": {"method": "Calculated by the harmonic theory of Allen and Feldman, in r²SCAN+rVV10 without spin, by our plane-wave PAW DFT code. That relaxed the cell's atoms again at its volume, to 0.003 eV/Å, and found its force constants by perturbation theory, at 300 eV and Γ. They were interpolated to 4×4×4 wavevectors. The long-ranged forces of the Born charges are left out in this cell, where the filled and empty levels at that k-point, which may be a defect's, lie within 0.5 eV, and the levels there are smeared by 0.05 eV. A mode's diffusivity sums its couplings to the others by the heat flux, and we gave that sum's delta function a Gaussian's standard deviation of 0.38 meV, which is four spacings of the lower half of the modes. The modes have Bose–Einstein statistics, and the structure is frozen at every temperature. Anharmonicity, the long free paths of sound waves, any electrons' heat and a film's interfaces are left out.", "known_error": "It usually reads low, and it failed its check on changes. For about 35 chalcogenide glasses and films at room temperature, it gave a median of about 0.75 of the measured value, and 0.6 to 1.15 for eight in ten. Most bulk selenides read about 0.7, as did Ge₂Sb₂Te₅, the best-measured film, while one laboratory's films and two Te-rich glasses mostly read high. It followed the changes among bulk Ge–Ga–Se glasses, but among like tellurides it did worse than assuming none. Other temperatures are unchecked, and many such glasses soften or crystallise below 600 K.", "at_300_k_w_per_m_k": 0.19, "along_x_y_and_z_at_300_k_w_per_m_k": [0.193, 0.203, 0.174], "by_temperature_w_per_m_k": {"100 K": 0.173, "150 K": 0.183, "200 K": 0.187, "250 K": 0.189, "300 K": 0.19, "400 K": 0.191, "500 K": 0.192, "600 K": 0.192}}, "run_times": ["r²SCAN+rVV10 relaxation, perturbation theory and Allen–Feldman sums in our DFT code (100 atoms): 985 s on 16 vCPUs (AMD EPYC)."]}